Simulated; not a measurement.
{"formula": "Cd2(HF2)(PF6)F2", "space_group": "P-1", "property": "effective masses", "method": {"name": "r²SCAN without spin–orbit coupling or phonons, as the bare bands' conductivity masses, averaged over each edge's carriers at 300 K", "program": "The DFT code and BoltzTraP2 26.3.1", "known_error": "We have no test on bands as narrow as its holes', whose masses depend strongly on the functional, and whose real carriers often hop as small polarons, while in our tests the electrons' masses of 12 semiconductors were 8% off HSE06's."}, "notes": ["A carrier's mass is the harmonic mean over directions.", "The distance to the next band is the least at one k-point, among the states within 0.1 eV of the edge.", "Values are capped at 50 mₑ. A heavier mass is only rough, and the interpolation's noise can make it far too light.", "Coordinates of k are in the reciprocal axes of the conventional cell.", "The remaining notes are on the crystal's structure and ground state.", "The gap of a halide in r²SCAN is typically 25 to 35% too narrow, by our tests."], "structure": {"cell": {"a": 4.331, "b": 5.063, "c": 7.51, "alpha": 83.59, "beta": 86.14, "gamma": 71.07}, "sites": [["Cd", "2i", 0.3424, 0.3655, 0.349], ["P", "1a", 0, 0, 0], ["H", "1b", 0, 0, 0.5], ["F", "2i", 0.1679, 0.2094, 0.0669], ["F", "2i", 0.2139, 0.502, 0.6284], ["F", "2i", 0.2531, 0.9566, 0.435], ["F", "2i", 0.2357, 0.9649, 0.8221], ["F", "2i", 0.2665, 0.7328, 0.1044]], "relaxed_in": "r²SCAN", "starting_structure": "a calculated one from the Open Quantum Materials Database"}, "values": {"electron_mass_mₑ": 0.55, "electron_masses_by_direction_mₑ": {"at 4° from a": 0.47, "at 26° from the normal to the ac plane": 0.55, "at 9° from [01−1]": 0.65}, "electron_density_of_states_mass_mₑ": 0.54, "effective_density_of_conduction_states_at_300_K_per_cm3": 1e+19, "conduction_bottom_at": "Γ", "distance_to_the_next_conduction_band_eV": 2.36, "hole_mass_mₑ": 6.9, "hole_masses_by_direction_mₑ": {"at 5° from [1−10]": 2.9, "at 14° from [110]": 13, "normal to the ab plane": "over 50"}, "hole_density_of_states_mass_mₑ": 14, "effective_density_of_valence_states_at_300_K_per_cm3": 1.2e+21, "valence_top_at": "near k = (0.14, 0.11, −0.22)", "distance_to_the_next_valence_band_eV": 0.04}, "ground_state": {"method": "r²SCAN", "program": "dft", "energy_above_hull_meV_per_atom": 22, "magnetic_order": "none"}, "notes_on_the_results": {"notes": ["The valence band comes within 0.02 eV of its top at Γ too.", "Holes, whose edge lies at a point near k = (0.14, 0.11, −0.22): 2.87 mₑ at 5° from [1−10], 12.7 at 14° from [110] and 150 normal to the ab plane, with a harmonic mean of 6.92. Their band comes within 0.02 eV of that edge at Γ, where the gap counts as direct. Their density-of-states mass, with all bands and valleys, is 13.5 mₑ. At the edge's own wavevector, the next band lies 0.23 eV lower. Among the states within 0.1 eV of the edge, that vertical distance falls to about 0.04 eV."]}, "run_times": {"this_property": ["r²SCAN single point with band energies, 5 runs (14 atoms, 80 k-points): from 9 s (bands at 245 k-points) to 67 s (bands at 320 k-points) on 16 vCPUs (Intel Xeon), summing to 2.1 min.", "r²SCAN single point with band energies (14 atoms, 80 k-points, bands at 1 k-point): 18 s on 4 vCPUs (Intel Xeon).", "BoltzTraP2, band interpolation and Boltzmann transport (14 atoms, 5 bands, 706 irreducible k-points): 12 s on 4 vCPUs (AMD EPYC).", "Together these used 36 vCPU-minutes."]}}